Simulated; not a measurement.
{"formula": "La2Rh2Ge", "space_group": "C2/c", "property": "band gap", "method": {"name": "HSE06, without phonons or spin–orbit coupling", "program": "dft", "known_error": "In our tests HSE06 closed several narrow gaps, of up to 0.3 eV, and an optical one of 0.75 eV. A zero can also be false where the real crystal has a lower symmetry."}, "structure": {"cell": {"a": 10.1, "b": 5.599, "c": 7.996, "beta": 104.91}, "sites": [["La", "8f", 0.1476, 0.1541, 0.1483], ["Rh", "8f", 0.1293, 0.3709, 0.5039], ["Ge", "4e", 0, 0.6397, 0.25]], "relaxed_in": "r²SCAN", "starting_structure": "a calculated one from the Alexandria database"}, "values": {"band_gap_eV": 0.0}, "ground_state": {"method": "r²SCAN", "program": "dft", "energy_above_hull_meV_per_atom": 40, "band_gap_eV": 0.0, "magnetic_order": "none"}, "run_times": {"this_property": ["HSE06 single point with band energies (10 atoms, 75 k-points, bands at 14 k-points): 40 s on 16 vCPUs (AMD EPYC)."]}}